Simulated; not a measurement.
{"formula": "CuInSiS4", "space_group": "I-4", "property": "point defect", "of": {"defect": "Si vacancy"}, "method": {"name": "HSE06 supercell at one k-point, with the atoms held where r²SCAN left them after a search in PBEsol, and corrected for its size", "program": "VASP 6.6.1, with our DFT code for the band gap and the permittivities, and pydefect 0.10.1 for the correction"}, "notes": ["Charges from +2 to −4 were calculated, in a supercell of 56 atoms whose images lie 11.2 Å apart. There, at one mean-value k-point, away from Γ, VASP relaxed 29 defect structures with PBEsol, and then, with r²SCAN, the best at each charge that the defect held. A relaxation stops, often at its first step in the second functional, once it is predicted to gain under 4 meV more in the first or 8 meV in the second, and that gain is counted. One that runs out of steps may have up to 50 meV left. The size correction (after Kumagai and Oba) uses a static permittivity of 8.7 to 9.6 by axis.", "At a charge of −2 or above, the vacancy's holes can bond the anions around it in many ways. So further starting structures brought those anions together, or moved one towards the empty site. The most promising new structures, if any, were also relaxed in r²SCAN, and count where it finds them clearly lower. A still lower one isn't ruled out.", "The remaining notes are on the crystal's structure and ground state.", "r²SCAN puts Cu's and Ag's filled d levels too high, so such a compound's gap is typically 0.6 to 1.1 eV too narrow, and can close."], "caution": "Some of these results are doubtful; see the notes after them.", "values": {"host_band_gap_eV": 2.72, "stable_charges": null, "transition_levels": [{"charges": "+2/0", "above_valence_band_eV": 0.39, "below_conduction_band_eV": 2.33}, {"charges": "0/-2", "above_valence_band_eV": null, "below_conduction_band_eV": null}]}, "structure": {"cell": {"a": 5.597, "c": 9.74}, "sites": [["Cu", "2a", 0, 0, 0], ["In", "2b", 0, 0, 0.5], ["Si", "2c", 0, 0.5, 0.25], ["S", "8g", 0.2167, 0.2547, 0.1375]], "relaxed_in": "r²SCAN", "starting_structure": "a calculated one, made by putting other elements into a structure from the Materials Project or the Crystallography Open Database and relaxing it with the learned potential PET-OMat"}, "ground_state": {"method": "r²SCAN", "program": "our DFT code", "energy_above_hull_meV_per_atom": 0, "magnetic_order": "none"}, "notes_on_the_results": {"notes": ["VASP then ran HSE06 on seven of the defect's structures and on the perfect cell, with the atoms held. Those are the states that were stable in r²SCAN or might become so, and the hybrid hasn't tested any other charge. The valence-band top is the perfect cell's highest level, moved by r²SCAN's step from its k-point to the true top, and the gap of 2.7 eV is HSE06's by our DFT code.", "A hybrid can put a charge's structures and spins in another order than r²SCAN does, and tends to favour bonds between anions. So any other one that r²SCAN had relaxed was to be repeated too, if by r²SCAN's differences of energy it would come within 0.2 eV of being stable in HSE06, within 0.5 eV at a charge that HSE06 hadn't yet run, or within 0.8 eV where it has more such bonds than r²SCAN's choice. None came so near.", "The level (+2/0) lies 0.39 eV above the valence-band top and 2.33 eV below the conduction-band bottom. It takes more than one electron at once (negative U), and there the charge +1 lies 0.14 eV higher.", "At a charge of −2, one In atom nearby moves 2.0 Å towards the site, and then has 5 S at 2.49 to 2.84 Å and 1 Cu at 3.02 Å, and two S have formed a bond of 2.10 Å. At a charge of 0, its 4 nearest S (at first 2.13 Å away) move about 0.35 Å inwards, and 4 atoms have between them formed 2 S–S bonds of 2.12 Å. At a charge of +2, one S atom nearby moves 2.0 Å, into the empty site, and then has 3 S at 2.07 to 2.12 Å.", "At a charge of +2 it has in effect become S on Si's site beside a vacancy of S. No barrier to that change was calculated, so a plain vacancy may persist, with other levels. Only the nearest neighbours are listed, so longer bonds may be left out.", "The study in r²SCAN has these doubts, which the hybrid hasn't tested. With the Fermi level at the conduction-band bottom, In on Si's site and a distant vacancy of In together cost 2.3 eV less, so there this vacancy may turn into such a pair.", "HSE06 often makes so wide a gap too narrow, by a few tenths of an eV or, in the widest, by over 2 eV, so levels may lie further from one edge or both than is given, and one just inside the true gap may be missed.", "Separate calculations, on this crystal or similar ones, suggest that, at a charge of −1, −3 or −4, the vacancy may have a lower structure than this search found, in which an atom of another element has left its own site for the empty one. So the values that this is estimated to change most aren't given, and others may be off by some tenths of an eV. The other values and notes are for the structures that were found, which may persist behind a barrier that wasn't calculated."], "on_the_method": {"known_error": "This sort of defect wasn't checked systematically, but donors' levels deeper than 0.1 eV were 0.3 eV from measured ones on average, and anion vacancies' 0.5 eV."}}, "run_times": {"this_property": ["Our DFT code, r²SCAN single point (7 atoms, 4×4×4 k-mesh): 5 s on 4 vCPUs (Intel Xeon 6975P-C).", "Our DFT code, HSE06 single point with band energies (7 atoms, 4×4×4 k-mesh, bands at 1 k-point): 21 s on 16 vCPUs (AMD EPYC).", "Our DFT code, r²SCAN single point with band energies (7 atoms, 128 k-points, bands at 4 k-points): 6 s on 4 vCPUs (Intel Xeon 6975P-C).", "Our DFT code, r²SCAN DFPT Γ-point phonons, permittivity and Born charges with their ground state (7 atoms, 5×5×5 k-mesh, further k-points of its own for the field's response): 25 s on 16 vCPUs (AMD EPYC).", "pydefect, finite-size charge corrections, 42 runs: 2 to 5 s each on 4 vCPUs, summing to 1.8 min.", "Its runs, timed or not, include those on the perfect crystal, and the semilocal search for the defect's structures."]}}